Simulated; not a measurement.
{"formula": "Al2BiP", "space_group": "I-42d", "property": "refractive index and optical absorption", "method": {"name": "r²SCAN+rVV10 by independent particles, moved to HSE06's gap, without excitons, local fields, phonons or spin–orbit coupling", "program": "dft", "known_error": "In our tests on 54 crystals with direct gaps over 1.2 eV, it missed the refractive index measured below the gap by 3% on average, while Abbe numbers were about a quarter too high, and absorption near the edge was often only half the measured."}, "notes": ["If p, d or f levels of Bi form a band edge, spin–orbit coupling mixes them, which can brighten a weak or forbidden transition, though not one that parity forbids, and can shrink the spread between polarisations.", "The onsets share the error of HSE06's gap. In our tests on 56 compounds of Tl, Pb or Bi, HSE06 without spin–orbit coupling missed the measured gap by 0.5 eV on average, and was usually too wide.", "The remaining notes are on the crystal's structure and ground state.", "Without spin–orbit coupling, the gap in r²SCAN+rVV10 of a compound of Pb, Bi or Po can be far wider than the real one, as it is in PbTe and Bi₂Te₃.", "With spin–orbit coupling a gap in r²SCAN+rVV10 is usually too narrow, so it needn't be nearer the real one than the gap without."], "caution": "Some of these results are doubtful; see the notes after them.", "structure": {"cell": {"a": 5.901, "c": 11.65}, "sites": [["Al", "8d", 0.297, 0.25, 0.125], ["Bi", "4a", 0, 0, 0], ["P", "4b", 0, 0, 0.5]], "relaxed_in": "r²SCAN+rVV10", "starting_structure": "a calculated one from the Alexandria database"}, "values": {"refractive_index_at_long_wavelengths": 3.21, "electronic_permittivity": 10.3, "refractive_index_at_589_nm": 3.8, "refractive_index_at_589_nm_by_polarisation": {"across c": 3.79, "along c": 3.81}, "birefringence_at_long_wavelengths": 0.027, "birefringence_at_589_nm": 0.016, "abbe_number": null, "onset_of_direct_absorption_at_1_per_μm_eV": 2.21, "onset_above_band_gap_eV": 0.76, "onset_of_direct_absorption_at_10_per_μm_eV": 2.61, "direct_absorption_at_589_nm_per_μm": 0.53, "efficiency_of_an_ideal_solar_cell_0.5_μm_thick_by_direct_absorption_percent": 12.2}, "ground_state": {"method": "r²SCAN+rVV10", "program": "dft", "energy_above_hull_meV_per_atom": 66, "magnetic_order": "none"}, "notes_on_the_results": {"notes": ["Every transition is moved up by 0.30 eV, which makes the least direct gap 1.45 eV, as in HSE06. That is also its band gap.", "The transition across r²SCAN+rVV10's least direct gap, at Γ, is forbidden or nearly so: its Kane energy 2|p|²/m is under 0.01 eV. The first transition at that point whose mean Kane energy is 1 eV or more lies 0.57 eV higher.", "Direct absorption that is under 1 per μm, but can still matter in a thick piece, begins at the least direct gap of 1.45 eV.", "Some polarisation reaches 1 per μm at 2.08 eV, and at 2.24 eV all of them do, a spread of 0.16 eV. By axis, it is first reached at 2.24 eV across c and 2.08 eV along c.", "Up to 8 eV, the mean ε₂, smoothed, has a peak of 21 at 4.1 eV.", "Light of 589 nm lies above the direct gap, so the index there is the real part of a complex one, which we haven't tested and which can change fast with the wavelength. The mean index rises by 0.7803 from 656 to 486 nm, for an Abbe number of 3.6, which doesn't count, since the crystal absorbs at or near those wavelengths.", "Sunlight (AM1.5G) offers 30.8 mA/cm² above the band gap of 1.45 eV, of which a film 500 nm thick on a mirror, with no reflection at its front, absorbs 11.7. With only the radiative loss of a perfect absorber with that gap, a film's efficiency would be 12.2%.", "Spin–orbit coupling, which is left out, narrows the least direct gap by 0.28 eV, and may move the onsets by as much. The absorption at 589 nm could then be much stronger."]}, "run_times": {"this_property": ["HSE06 single point with band energies (8 atoms, 75 k-points, bands at 5 k-points): 17 s on 16 vCPUs (AMD EPYC).", "r²SCAN+rVV10 single point with independent-particle optics, 2 runs (8 atoms, 75 k-points): 23 s (1 k-point for the optics, 13 empty bands) and 60 s (38 empty bands) on 4 vCPUs (AMD EPYC).", "Together these used 10 vCPU-minutes."]}}